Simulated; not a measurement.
{"material": "amorphous SiO₂/largely crystalline HfO₂ with an oxide layer of 50% Be and 50% Ga", "family": "dipole layers between amorphous silica and largely crystalline hafnia", "design": {"dopant": "Be", "codopant": "Ga", "share": 50}, "added_cations_1e14_per_cm2": {"Be": 3.63, "Ga": 3.63}, "method": "Learned potentials made this structure. NEP89 quenched the two films, and PET-MAD relaxed them, and then, with every mass set to 25 u, melted the middle of the stack at 5000 K, held it at 3200 K for 4.5 ps, cooled it to 1400 K in 9 ps and then to 100 K, and relaxed it. r²SCAN at 500 eV (PAW, Γ point, dipole correction) then relaxed it for up to 12 steps, towards 0.12 eV/Å. Atoms tagged 0 stayed where the potentials put them, and those tagged 2 moved as one body. The undoped stacks' and crystalline oxides' values were calculated beforehand in the DFT code, with the same PAW files. A threshold shift is the vacuum step of a blank, which is the same stack with a layer of HfO₂, less this stack's.", "check_against_measurements": "This method missed its check: for six elements, differences between mean shifts were 0.32 V off, where 0.25 was allowed and predicting no change gives 0.44. That supports a large change's direction, and not its size. The other quantities are unchecked. No measured shift was compared for Be. No measured shift was compared for Ga.", "limits": "There is no silicon channel, gate metal or fixed charge, and the layer was put at the interface by hand. The potentials have no explicit long-range electrostatics. PET-MAD's energies favour large dipoles more than r²SCAN's do, so it probably exaggerates differences between layers. The slab's free faces can set its gap. The melt's height is fixed by an assumed volume for each oxide, which the added thickness mostly repeats.", "note": "This is one small glass. Its step scatters from glass to glass by 0.6 to 1.2 V, depending on the layer, so only the mean of many is a prediction. A state's shares are as the DFT code divides it among the atoms, and another division would give other shares.", "zero_of_the_shifts": "The blank only adds HfO₂ to HfO₂, which should shift nothing, yet its vacuum step lies 0.26 ± 0.05 V from that of the stack with no layer, for an unknown cause. So the zero of these shifts is unsure by about that much, and those from the blank were mostly more negative than the measured ones.", "threshold_shift_of_all_cells_V": {"mean": 0.03, "standard_error": 0.076, "cells": 126, "mean_from_the_stack_with_no_layer": 0.293}, "r2SCAN": {"vacuum_step_hafnia_less_silica_eV": -1.048, "slab_gap_eV": 4.158, "highest_filled_state_shares": {"Si": 0.0, "O": 0.95, "Hf": 0.04, "Be": 0.0, "Ga": 0.0}, "lowest_empty_state_shares": {"Si": 0.07, "O": 0.56, "Hf": 0.13, "Be": 0.01, "Ga": 0.24}, "threshold_shift_V": 0.427, "largest_force_left_eV_per_angstrom": 2.192, "dopants": {"Be": {"effective_coordination_number": 3.46, "oxygen_bond_angstrom": 1.605, "share_of_its_oxygens_on_Si": 0.23, "share_of_its_oxygens_on_Hf": 1.0}, "Ga": {"effective_coordination_number": 3.7, "oxygen_bond_angstrom": 1.847, "share_of_its_oxygens_on_Si": 0.57, "share_of_its_oxygens_on_Hf": 0.5}}, "Si_O_Si_bridges": 41, "oxygens_on_one_Si": 14, "O_O_bonds": 0}, "structure_from_the_learned_potentials": {"cell_angstrom": [10.5, 10.5, 29.0], "elements": "Si O O Si Si O O O O Si O O O Si O Si O Si O O O O Si O Si Si Si Si O O Si O O O Si Si Si Si O O O O Si O O O Si O O O O O O O O Si O O O O O O O O O Si O Si O Si O Si O O O Hf O O Hf O Hf Hf Hf O O Hf Hf O Hf O O O Hf O Hf O O O O O Hf Hf O O Hf O Hf O O O O O O Hf Hf O O Hf O O O O O Hf O Hf O O O Hf O Hf O O O Hf Hf O O Hf O O O O O O O Be O O O Ga Ga Ga O Be Ga Be O O Be O", "tags": "011110101110101011011100011100110011010010000101001111111101111000100001212211212121211222211211112122212211112111122122121122222212211212112121111111111111111111", "positions_angstrom": [[6.169, 8.598, 8.833], [1.194, 10.279, 11.6], [9.78, 3.234, 9.809], [10.126, 10.034, 11.232], [7.727, 5.999, 11.764], [3.147, 6.063, 7.073], [3.477, 6.024, 11.023], [7.966, 6.501, 6.33], [5.326, 7.949, 10.086], [8.774, 5.16, 14.216], [5.904, 1.651, 14.532], [3.481, 0.656, 8.493], [4.035, 4.197, 14.79], [1.668, 5.991, 7.764], [2.951, 9.381, 13.444], [1.436, 3.488, 6.464], [10.391, 7.761, 14.383], [2.062, 0.171, 12.9], [7.749, 8.847, 9.024], [5.444, 10.101, 16.161], [5.03, 1.136, 10.52], [0.936, 7.038, 11.777], [9.06, 3.06, 6.81], [9.16, 4.525, 7.454], [2.323, 1.757, 8.681], [10.157, 3.95, 11.183], [4.908, 6.812, 11.17], [1.866, 6.102, 10.758], [2.502, 4.258, 5.451], [5.231, 5.897, 5.673], [8.873, 7.925, 9.706], [6.167, 5.782, 11.344], [0.892, 1.212, 9.202], [1.892, 6.64, 9.243], [3.492, 7.861, 13.619], [6.602, 0.399, 15.283], [6.396, 6.218, 6.817], [0.7, 6.732, 13.364], [6.425, 4.864, 7.754], [9.197, 1.808, 7.843], [7.842, 6.2, 13.384], [5.918, 7.503, 7.673], [6.14, 3.351, 7.178], [2.119, 2.193, 7.128], [5.834, 2.175, 8.247], [2.956, 2.634, 9.968], [3.899, 4.96, 6.101], [1.73, 5.862, 16.372], [10.445, 3.09, 5.87], [4.702, 3.563, 6.428], [10.37, 5.358, 13.725], [1.147, 0.71, 14.121], [8.823, 4.858, 11.415], [1.075, 4.71, 10.946], [4.647, 7.604, 12.554], [3.914, 2.109, 11.217], [3.12, 1.295, 12.404], [9.284, 0.719, 10.453], [7.493, 2.953, 6.295], [1.74, 9.043, 15.904], [8.229, 7.346, 11.067], [10.126, 8.821, 10.143], [7.533, 0.821, 16.589], [9.209, 6.753, 8.661], [0.376, 6.528, 6.843], [5.028, 0.92, 8.912], [9.377, 9.796, 12.619], [9.854, 1.72, 9.326], [5.696, 10.062, 8.412], [9.309, 6.097, 7.213], [1.32, 4.409, 7.824], [7.432, 4.935, 16.852], [7.39, 10.24, 21.731], [7.607, 0.692, 19.177], [2.136, 2.504, 23.497], [5.641, 3.875, 22.021], [7.786, 5.634, 18.278], [7.421, 8.724, 17.907], [3.892, 6.459, 23.124], [2.01, 8.976, 19.892], [2.14, 3.874, 22.024], [3.634, 9.197, 16.387], [9.14, 9.126, 22.024], [5.648, 3.846, 19.922], [5.643, 5.314, 23.548], [7.141, 2.642, 19.278], [9.152, 9.943, 18.092], [7.389, 7.714, 21.54], [0.392, 6.461, 23.124], [0.387, 7.713, 21.54], [9.14, 7.755, 23.497], [5.756, 9.013, 19.87], [0.788, 0.596, 16.15], [5.642, 0.064, 23.547], [0.444, 7.127, 19.509], [2.022, 1.332, 19.241], [9.213, 8.886, 19.843], [9.164, 6.339, 20.035], [2.137, 7.754, 23.499], [7.341, 9.83, 14.357], [2.139, 9.125, 22.025], [7.392, 6.46, 23.123], [3.885, 7.713, 21.541], [1.462, 3.131, 17.348], [0.39, 1.211, 23.122], [0.39, 10.238, 21.734], [0.475, 2.875, 19.175], [5.346, 6.525, 19.481], [0.681, 10.121, 18.013], [9.79, 1.989, 15.518], [0.386, 2.462, 21.538], [9.69, 9.794, 15.99], [7.67, 3.334, 17.276], [7.376, 7.373, 19.449], [4.007, 5.651, 16.09], [9.14, 0.064, 23.547], [3.884, 2.462, 21.538], [3.936, 5.003, 19.507], [0.392, 4.99, 21.734], [2.141, 0.063, 23.548], [2.264, 3.8, 19.896], [5.638, 2.505, 23.493], [2.467, 6.461, 19.532], [3.878, 8.08, 19.393], [2.143, 5.312, 23.549], [3.891, 1.211, 23.122], [9.137, 2.505, 23.493], [3.89, 4.989, 21.734], [5.638, 7.755, 23.495], [9.14, 3.876, 22.022], [2.864, 0.889, 16.454], [7.391, 1.212, 23.12], [3.89, 10.238, 21.734], [5.308, 1.755, 18.367], [0.158, 4.954, 18.48], [5.64, 9.126, 22.023], [3.294, 2.147, 17.923], [7.386, 2.465, 21.537], [9.001, 3.597, 19.796], [6.032, 10.327, 18.216], [9.141, 5.314, 23.547], [9.724, 1.604, 17.936], [7.391, 4.991, 21.732], [3.836, 4.26, 17.657], [3.96, 9.858, 18.298], [8.321, 3.651, 13.919], [4.196, 7.645, 15.063], [8.652, 2.042, 16.727], [3.812, 7.458, 17.454], [8.615, 5.414, 15.813], [2.278, 6.757, 13.799], [4.883, 2.951, 13.842], [0.766, 7.503, 16.189], [9.715, 2.478, 13.82], [10.308, 7.683, 17.717], [9.134, 5.097, 19.074], [9.09, 9.302, 14.312], [1.677, 10.309, 19.125], [4.682, 3.233, 12.083], [5.989, 5.408, 16.35], [1.144, 4.713, 17.26], [10.48, 2.793, 12.278]]}, "structure_after_r2SCAN": {"cell_angstrom": [10.5, 10.5, 29.0], "elements": "Si O O Si Si O O O O Si O O O Si O Si O Si O O O O Si O Si Si Si Si O O Si O O O Si Si Si Si O O O O Si O O O Si O O O O O O O O Si O O O O O O O O O Si O Si O Si O Si O O O Hf O O Hf O Hf Hf Hf O O Hf Hf O Hf O O O Hf O Hf O O O O O Hf Hf O O Hf O Hf O O O O O O Hf Hf O O Hf O O O O O Hf O Hf O O O Hf O Hf O O O Hf Hf O O Hf O O O O O O O Be O O O Ga Ga Ga O Be Ga Be O O Be O", "tags": "011110101110101011011100011100110011010010000101001111111101111000100001212211212121211222211211112122212211112111122122121122222212211212112121111111111111111111", "positions_angstrom": [[6.169, 8.598, 8.833], [1.213, 10.351, 11.442], [9.867, 3.212, 9.919], [10.117, 10.06, 11.206], [7.819, 6.089, 11.849], [3.147, 6.063, 7.073], [3.548, 6.117, 11.06], [7.966, 6.501, 6.33], [5.367, 7.93, 10.07], [9.105, 5.686, 14.34], [6.221, 2.614, 14.625], [3.481, 0.656, 8.493], [4.637, 5.136, 14.685], [1.668, 5.991, 7.764], [3.175, 9.714, 13.172], [1.436, 3.488, 6.464], [10.985, 8.364, 14.505], [2.091, 0.35, 12.686], [7.749, 8.847, 9.024], [6.244, 10.902, 15.991], [4.964, 1.225, 10.521], [1.22, 7.321, 11.842], [9.06, 3.06, 6.81], [9.16, 4.525, 7.454], [2.323, 1.757, 8.681], [10.194, 3.994, 11.289], [4.994, 6.86, 11.219], [1.924, 6.226, 10.809], [2.502, 4.258, 5.451], [5.231, 5.897, 5.673], [8.882, 7.936, 9.682], [6.242, 5.831, 11.486], [0.892, 1.212, 9.202], [1.892, 6.64, 9.243], [3.779, 8.276, 13.57], [7.251, 1.562, 15.307], [6.396, 6.218, 6.817], [1.061, 7.19, 13.473], [6.425, 4.864, 7.754], [9.197, 1.808, 7.843], [8.0, 6.462, 13.413], [5.918, 7.503, 7.673], [6.14, 3.351, 7.178], [2.119, 2.193, 7.128], [5.834, 2.175, 8.247], [2.986, 2.768, 9.857], [3.899, 4.96, 6.101], [2.348, 6.772, 16.488], [10.445, 3.09, 5.87], [4.702, 3.563, 6.428], [10.631, 5.895, 13.789], [1.009, 0.621, 13.928], [8.845, 4.89, 11.518], [1.046, 4.889, 11.045], [4.882, 7.78, 12.525], [3.927, 2.333, 11.17], [2.92, 1.696, 12.294], [9.234, 0.715, 10.429], [7.493, 2.953, 6.295], [2.438, 9.825, 15.941], [8.255, 7.376, 11.038], [10.118, 8.841, 10.133], [8.078, 1.926, 16.673], [9.209, 6.753, 8.661], [0.376, 6.528, 6.843], [5.028, 0.92, 8.912], [9.492, 9.781, 12.664], [9.854, 1.72, 9.326], [5.696, 10.062, 8.412], [9.309, 6.097, 7.213], [1.32, 4.409, 7.824], [7.999, 5.9, 16.99], [8.037, 11.305, 21.808], [8.062, 1.639, 19.303], [2.783, 3.57, 23.574], [6.287, 4.941, 22.098], [8.414, 6.693, 18.348], [8.046, 9.741, 18.004], [4.539, 7.525, 23.201], [2.644, 10.005, 19.916], [2.786, 4.94, 22.101], [4.369, 9.993, 16.284], [9.786, 10.192, 22.101], [6.322, 4.826, 19.977], [6.289, 6.38, 23.624], [7.86, 3.605, 19.403], [9.723, 10.963, 18.26], [8.035, 8.78, 21.617], [1.039, 7.526, 23.201], [1.034, 8.778, 21.616], [9.786, 8.821, 23.574], [6.323, 10.055, 19.917], [1.434, 1.219, 16.029], [6.288, 1.13, 23.624], [1.127, 8.094, 19.623], [2.637, 2.303, 19.245], [9.882, 10.0, 19.94], [9.781, 7.419, 20.124], [2.784, 8.82, 23.576], [8.452, 11.67, 14.234], [2.786, 10.19, 22.102], [8.038, 7.526, 23.2], [4.531, 8.778, 21.618], [2.041, 4.153, 17.501], [1.037, 2.277, 23.199], [1.036, 11.304, 21.81], [1.09, 3.902, 19.306], [5.98, 7.523, 19.59], [1.26, 11.208, 17.98], [10.552, 2.784, 15.794], [1.033, 3.528, 21.614], [10.163, 10.45, 16.133], [8.314, 4.34, 17.443], [7.961, 8.382, 19.537], [4.59, 6.483, 16.121], [9.786, 1.13, 23.624], [4.53, 3.528, 21.615], [4.605, 5.926, 19.566], [1.038, 6.056, 21.811], [2.787, 1.129, 23.625], [2.897, 4.833, 19.999], [6.284, 3.571, 23.57], [3.156, 7.457, 19.562], [4.51, 9.054, 19.4], [2.789, 6.378, 23.626], [4.537, 2.277, 23.199], [9.784, 3.571, 23.57], [4.537, 6.055, 21.811], [6.284, 8.821, 23.572], [9.787, 4.942, 22.098], [3.407, 1.856, 16.276], [8.037, 2.278, 23.197], [4.536, 11.304, 21.811], [5.817, 2.71, 18.338], [0.775, 5.984, 18.613], [6.286, 10.192, 22.1], [3.834, 3.068, 17.842], [8.032, 3.53, 21.614], [9.62, 4.717, 19.944], [6.593, 11.334, 18.218], [9.788, 6.38, 23.624], [10.103, 2.661, 18.37], [8.038, 6.057, 21.808], [4.411, 5.165, 17.716], [4.556, 10.772, 18.158], [8.598, 4.17, 14.367], [4.609, 8.364, 14.966], [9.365, 3.041, 16.958], [4.599, 8.362, 17.43], [9.094, 6.306, 15.844], [2.654, 7.142, 13.847], [5.238, 3.786, 13.726], [1.305, 8.352, 16.218], [9.564, 2.654, 14.028], [11.06, 8.645, 17.85], [9.742, 6.172, 19.187], [9.866, 10.207, 14.328], [2.283, 11.299, 19.118], [4.76, 3.44, 12.014], [6.531, 6.286, 16.492], [1.737, 5.691, 17.394], [10.476, 2.961, 12.5]]}, "run_times": ["melt and quench of 2 cells with the learned potential PET-MAD, 64 runs (162 atoms): 2,162 to 5,181 s each on 4 vCPUs (AMD EPYC, Intel Xeon).", "r²SCAN relaxation, 127 runs (162 atoms): 99 to 544 s each on 16 vCPUs (AMD EPYC, Intel Xeon).", "HSE06 single point, 4 runs (162 atoms): 390 to 727 s each on 16 vCPUs (AMD EPYC, Intel Xeon)."]}